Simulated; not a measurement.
{"formula": "NaB3O5", "space_group": "P2_1/c", "property": "relaxed structure and ground state", "method": {"name": "B3LYP", "program": "dft", "in_general": "The crystal is relaxed with density functional theory in a plane-wave PAW code, using B3LYP, a hybrid functional that was fitted to molecules, with a fifth of exact exchange, with spin. DFT starts from a learned potential's guess (PET-MAD or PET-OMat) where that lies near the starting structure, and from the starting structure too where the guess goes far. A few collinear magnetic orders are tried wherever a moment survives, and the relaxation keeps the starting symmetry unless such an order lowers it. All this is at 0 K, for perfectly ordered crystals, without zero-point energy, spin–orbit coupling, a Hubbard U or long-range dispersion forces. Here r²SCAN relaxes each crystal first and searches its magnetic orders. B3LYP then relaxes it again on a coarser k-mesh, and its energy is corrected to the usual mesh by the change that r²SCAN shows between the two. In HSE06, where we tested it, that leaves an error of about 2 meV per atom in an insulator, and up to 20 in a metal. Where both functionals give a crystal no moments and a gap of over 0.15 eV, and r²SCAN shows that the coarser mesh displaces its structure, that is corrected in the same way."}, "structure": {"cell": {"a": 9.185, "b": 11.096, "c": 12.167, "beta": 91.37}, "sites": [["Na", "4e", 0.0604, 0.1632, 0.2159], ["Na", "4e", 0.3906, 0.0873, 0.0785], ["Na", "4e", 0.4041, 0.6328, 0.0652], ["B", "4e", 0.0108, 0.2231, 0.9201], ["B", "4e", 0.1461, 0.6052, 0.4641], ["B", "4e", 0.2043, 0.6214, 0.6642], ["B", "4e", 0.2468, 0.1578, 0.4641], ["B", "4e", 0.2742, 0.1148, 0.6757], ["B", "4e", 0.2845, 0.5399, 0.8466], ["B", "4e", 0.3203, 0.5439, 0.3135], ["B", "4e", 0.3532, 0.1681, 0.8602], ["B", "4e", 0.3599, 0.74, 0.7901], ["O", "4e", 0.0228, 0.6774, 0.4768], ["O", "4e", 0.0635, 0.6822, 0.6708], ["O", "4e", 0.1132, 0.1912, 0.405], ["O", "4e", 0.1764, 0.5758, 0.3589], ["O", "4e", 0.2183, 0.522, 0.7462], ["O", "4e", 0.2249, 0.161, 0.5805], ["O", "4e", 0.2252, 0.5698, 0.5545], ["O", "4e", 0.2985, 0.5037, 0.1985], ["O", "4e", 0.302, 0.0398, 0.4295], ["O", "4e", 0.298, 0.2005, 0.7583], ["O", "4e", 0.3182, 0.7136, 0.6852], ["O", "4e", 0.3475, 0.6527, 0.8708], ["O", "4e", 0.3647, 0.2498, 0.4427], ["O", "4e", 0.3918, 0.0509, 0.8803], ["O", "4e", 0.4149, 0.6501, 0.3186]], "relaxed_in": "B3LYP", "starting_structure": "a measured one from the Crystallography Open Database", "before_relaxation": {"space_group": "P2_1/c", "cell": {"a": 8.99, "b": 11.033, "c": 12.107, "beta": 90.5}, "sites": [["Na", "4e", 0.0594, 0.161, 0.2141], ["Na", "4e", 0.3858, 0.0949, 0.0805], ["Na", "4e", 0.3992, 0.63, 0.0638], ["B", "4e", 0.0154, 0.2197, 0.9165], ["B", "4e", 0.1452, 0.6018, 0.4649], ["B", "4e", 0.2049, 0.6195, 0.6643], ["B", "4e", 0.2488, 0.1577, 0.4641], ["B", "4e", 0.2773, 0.1189, 0.6741], ["B", "4e", 0.286, 0.5403, 0.8471], ["B", "4e", 0.3214, 0.5399, 0.3115], ["B", "4e", 0.3603, 0.1726, 0.8572], ["B", "4e", 0.3601, 0.7412, 0.7882], ["O", "4e", 0.0177, 0.6729, 0.4795], ["O", "4e", 0.0598, 0.6797, 0.6742], ["O", "4e", 0.1157, 0.1913, 0.4008], ["O", "4e", 0.1735, 0.5718, 0.3593], ["O", "4e", 0.221, 0.5198, 0.7472], ["O", "4e", 0.2231, 0.1664, 0.5803], ["O", "4e", 0.2273, 0.5677, 0.5546], ["O", "4e", 0.2973, 0.5009, 0.1969], ["O", "4e", 0.3031, 0.0365, 0.4326], ["O", "4e", 0.3084, 0.2056, 0.7545], ["O", "4e", 0.3193, 0.7147, 0.6837], ["O", "4e", 0.3477, 0.6555, 0.8709], ["O", "4e", 0.3723, 0.2457, 0.4408], ["O", "4e", 0.3953, 0.0541, 0.8796], ["O", "4e", 0.4169, 0.6472, 0.3163]]}}, "values": {"volume_Å3_per_atom": 11.48, "density_g_per_cm3": 2.18, "formation_energy_eV_per_atom": -2.62, "band_gap_eV": 7.22, "least_direct_gap_eV": 7.22, "magnetic_order": "none"}, "measured": ["The calculation began from the structure of COD 2107353 (Krogh-Moe, Acta Crystallographica Section B, 1972)."], "notes_on_the_results": {"notes": ["Relaxed NaB₃O₅: space group P2_1/c, 108 atoms in the primitive cell, 11.48 Å³ per atom, 2.18 g/cm³", "Neighbours: Na1 has 7 O at 2.36 to 2.99 Å. Na2 has 6 O (5 at 2.27 to 2.56 and 1 at 2.88 Å) [1 more O at 3.18 Å]. Na3 has 6 O at 2.39 to 2.89 Å [1 more O at 3.09 Å]. B1, B2, B5, B6, B8 and B9 have 3 O at 1.34 to 1.41 Å. B3, B4 and B7 have 4 O at 1.44 to 1.52 Å. O1, O2, O3, O4, O7, O8, O11, O12 and O15 have 2 B at 1.35 to 1.49 Å (120 to 134° apart) and 1 Na at 2.27 to 2.53 Å. O5 has 2 B at 1.37 and 1.49 Å (121° apart) and 2 Na at 2.54 and 2.88 Å. O6 and O10 have 2 B at 1.34 to 1.44 Å (121 to 142° apart) and 1 Na at 2.69 to 2.99 Å. O9 has 2 B at 1.35 and 1.47 Å (140° apart) and 2 Na at 2.68 and 2.89 Å. O13 and O14 have 2 B at 1.36 to 1.52 Å (118 to 122° apart) and 2 Na at 2.44 to 2.56 Å. The shortest Na–B distance is 2.82 Å and Na–Na 3.41 Å.", "Formation energy: −2.620 eV per atom, from bcc Na (space group Im-3m), α-rhombohedral B (space group R-3m) and O₂ molecules.", "Magnetism: no moments.", "r²SCAN had relaxed the crystal to 11.05 Å³ per atom.", "Band gap (B3LYP): 7.22 eV, direct, at Γ. The valence bands are as high at the zone-boundary point k = (0.5, 0, 0), to within 0.01 eV. On this structure r²SCAN's gap is 5.81 eV, and direct. Here k is in the reciprocal axes of the conventional cell."]}, "run_times": {"this_calculation": ["The learned potential PET-MAD, first guess at the structure, which DFT may not use (108 atoms): 37 s on 4 vCPUs (Intel Xeon).", "r²SCAN single point, 4 runs (108 atoms): from 18 s (4 k-points) to 2.5 min (12 k-points, spin-polarised) on 16 vCPUs, summing to 4.1 min.", "r²SCAN relaxation (108 atoms, 12 k-points, 8 steps): 85 s on 16 vCPUs (AMD EPYC).", "B3LYP relaxation (108 atoms, 4 k-points, 8 steps): 2.8 min on 32 vCPUs (AMD EPYC).", "r²SCAN single point with band energies, 2 runs (108 atoms, 12 k-points): 27 s (bands at 21 k-points) and 54 s (bands at 56 k-points) on 16 vCPUs (AMD EPYC).", "B3LYP single point (108 atoms, 4 k-points): 27 s on 32 vCPUs (AMD EPYC).", "Together these used 3.6 vCPU-hours."]}}